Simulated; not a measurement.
{"formula": "Ca3ZnGa3", "space_group": "C2/m", "property": "relaxed structure and formation energy", "method": {"name": "r²SCAN", "program": "dft", "known_error": "On alloys and other crystals with few anions or none in our tests, it missed measured formation enthalpies by 0.05 eV per atom and volumes by 1.5% on average. Its competing phases and elements may have used any of our builds. Put on one zero, their energies agreed within 0.13 meV per atom in nine of ten, but about one magnetic run in fifty ended in another state."}, "notes": ["A learned potential took the relaxation's first steps, and DFT finished it. No distortion of lower symmetry was looked for, except any that an order of spins or orbitals brings, so the crystal may be unstable against one.", "The hull is built from a list of measured and predicted phases of these elements, in the same method. Most of those were relaxed by a learned potential and then loosely by DFT, which in a few left the potential's cell as it was.", "The states at the Fermi level are averaged over about 0.1 eV.", "A label such as Ca1 counts that element's sites, in the structure's order.", "The formation energy is relative to fcc Ca, hcp Zn and α-Ga.", "Our list of phases has no other structure of this formula, so none was compared."], "structure": {"cell": {"a": 10.936, "b": 4.442, "c": 14.703, "beta": 110.79}, "sites": [["Ca", "4i", 0.0381, 0, 0.3843], ["Ca", "4i", 0.1071, 0, 0.9228], ["Ca", "4i", 0.2478, 0, 0.2285], ["Zn", "4i", 0.2532, 0, 0.6027], ["Ga", "4i", 0.3686, 0, 0.4576], ["Ga", "4i", 0.3991, 0, 0.9226], ["Ga", "4i", 0.4569, 0, 0.7666]], "relaxed_in": "r²SCAN", "before_relaxation": {"source": "a calculated one from the Alexandria database", "space_group": "C2/m", "cell": {"a": 11.015, "b": 4.443, "c": 14.868, "beta": 110.38}, "sites": [["Ca", "4i", 0.0365, 0, 0.3841], ["Ca", "4i", 0.1074, 0, 0.9221], ["Ca", "4i", 0.2478, 0, 0.229], ["Zn", "4i", 0.254, 0, 0.6031], ["Ga", "4i", 0.3688, 0, 0.458], ["Ga", "4i", 0.3969, 0, 0.9229], ["Ga", "4i", 0.4586, 0, 0.7662]]}}, "values": {"formation_energy_eV_per_atom": -0.501, "energy_above_hull_meV_per_atom": 15, "cohesive_energy_eV_per_atom": 2.82, "band_gap_eV": 0.0, "states_at_fermi_level_per_eV_per_atom": 0.51, "unenhanced_sommerfeld_coefficient_mJ_per_K2_per_mol_of_atoms": 1.21, "density_g_per_cm3": 3.93, "volume_Å3_per_atom": 23.85, "magnetic_order": "none", "dimensions_of_bonding": 3, "is_polar": false, "nearest_neighbours_Å": {"Ga–Ga": 2.55, "Zn–Ga": 2.58, "Ca–Ga": 3.11}, "neighbours": {"Ca1": "7 Ga at 3.11 to 3.39 Å, 4 Zn (2 at 3.14, 1 at 3.24 and 1 at 3.26 Å) and 4 Ca (1 at 3.77, 1 at 3.78 and 2 at 3.89 Å)", "Ca2": "7 Ga (2 at 3.18, 1 at 3.19 and 4 at 3.20 Å) and 6 Ca at 3.73 to 3.86 Å", "Ca3": "6 Ga (3 at 3.15, 2 at 3.17 and 1 at 3.20 Å), 2 Zn at 3.33 Å and 6 Ca at 3.73 to 3.89 Å", "Zn": "4 Ga (2 at 2.58, 1 at 2.64 and 1 at 2.84 Å) and 6 Ca at 3.14 to 3.33 Å", "Ga1": "3 Zn (2 at 2.58 and 1 at 2.84 Å), 1 Ga at 2.70 Å and 6 Ca at 3.11 to 3.39 Å", "Ga2": "2 Ga at 2.55 and 2.59 Å (113° apart) and 7 Ca at 3.15 to 3.20 Å", "Ga3": "1 Ga at 2.59 Å, 1 Zn at 2.64 Å (Ga–Ga–Zn 115°) and 7 Ca (2 at 3.15, 2 at 3.17 and 3 at 3.20 Å)"}, "shortest_distances_of_other_pairs_Å": {"Zn–Zn": 3.73}, "lowest_mixture_of_other_formulas": [{"formula": "CaGa", "space_group": "Cmcm", "share_of_atoms": 0.571, "formation_energy_eV_per_atom": -0.534, "structure_is_from": "the Materials Project"}, {"formula": "CaZnGa", "space_group": "Imm2", "share_of_atoms": 0.429, "formation_energy_eV_per_atom": -0.49, "structure_is_from": "our own calculations"}], "energy_above_that_mixture_meV_per_atom": 15}, "notes_on_the_results": {"notes": ["The relaxed crystal is itself among the listed phases, one from Alexandria.", "No moments survive from a start with parallel spins."]}, "run_times": {"relaxation_and_ground_state": ["The learned potential PET-MAD, first guess at the structure, which DFT may not use (14 atoms): 9 s on 4 vCPUs (AMD EPYC).", "r²SCAN single point, 2 runs (14 atoms): 24 s (120 k-points, light settings) and 30 s (36 k-points, spin-polarised) on 4 vCPUs (AMD EPYC).", "r²SCAN single point, 2 runs (14 atoms): 13 s (120 k-points, spin-polarised, light settings) and 20 s (288 k-points) on 16 vCPUs (AMD EPYC).", "r²SCAN relaxation (14 atoms, 144 k-points, 5 steps): 24 s on 16 vCPUs (AMD EPYC).", "r²SCAN single point with band energies (14 atoms, 144 k-points, bands at 232 k-points): 34 s on 16 vCPUs (AMD EPYC).", "Together these used 28 vCPU-minutes."]}}